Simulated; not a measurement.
{"formula": "KBS2", "space_group": "R-3c", "property": "Seebeck coefficient against doping and temperature", "of": {"carriers": "electrons"}, "method": {"name": "Boltzmann equation at a constant relaxation time, on HSE06's bands with spin–orbit coupling, as our own script fitted them to its levels and r²SCAN's", "program": "The DFT code and BoltzTraP2 26.3.1", "known_error": "In our only tests with gaps over 1 eV in r²SCAN, on three oxides and TiCoSb, whose gaps reach 2.2 eV, it fell short of all 14 measured coefficients, typically by a third."}, "notes": ["BoltzTraP2 interpolated the bands from 87 k-points that symmetry leaves distinct, and misses further points near the edges by about 2 meV.", "Each mass is that of one parabolic band with as many electrons and the same conductivity or Seebeck coefficient.", "The values without an axis are for grains of all orientations side by side.", "While one sign of carrier conducts, the coefficient depends on how the relaxation time changes with energy, and not on its length. The second set of values has scattering in proportion to the density of states, which in doped crystals missed measurements by more, nearly always falling short, and sometimes had the wrong sign.", "The highest power factor is sought among the dopings of 10¹⁷ to 10²¹ per cm³ that give the coefficient the carriers' own sign, and leave the Fermi level within 0.5 eV of the gap.", "Doping only moves the Fermi level in the static crystal's bands, which is crude at 10²¹ per cm³. Phonon drag and polarons are left out, and whether the crystal can be so doped or so heated isn't calculated.", "The remaining notes are on the crystal's structure and ground state.", "The gap in r²SCAN is typically 20 to 30% too narrow, by our tests."], "structure": {"cell": {"a": 15.622, "c": 8.484}, "sites": [["K", "18e", 0.4509, 0, 0.25], ["B", "18e", 0.1152, 0, 0.25], ["S", "18e", 0.2285, 0, 0.25], ["S", "18e", 0.8806, 0, 0.25]], "relaxed_in": "r²SCAN", "starting_structure": "a measured one from the Crystallography Open Database"}, "values": {"net_doping_per_cm3": [1e+18, 1e+19, 1e+20, 1e+21], "seebeck_coefficient_microvolt_per_K": {"300 K": [-721, -522, -324, -123], "600 K": [-758, -559, -360, -156], "900 K": [-777, -578, -380, -176]}, "seebeck_coefficient_with_scattering_by_density_of_states_microvolt_per_K": {"300 K": [-721, -523, -327, -140], "600 K": [-770, -571, -373, -170], "900 K": [-787, -588, -389, -185]}, "seebeck_coefficient_by_axis_microvolt_per_K": {"a": {"300 K": [-720, -521, -323, -122], "600 K": [-756, -558, -359, -155], "900 K": [-775, -577, -378, -175]}, "c": {"300 K": [-725, -526, -327, -126], "600 K": [-761, -562, -363, -159], "900 K": [-781, -583, -384, -182]}}, "conductivity_over_relaxation_time_1e18_per_ohm_m_s": {"300 K": [0.0095, 0.095, 0.94, 8.5], "600 K": [0.0076, 0.076, 0.75, 6.9], "900 K": [0.0063, 0.063, 0.62, 5.7]}, "conductivity_over_relaxation_time_by_axis_1e18_per_ohm_m_s": {"a": {"300 K": [0.011, 0.11, 1.1, 9.5], "600 K": [0.0085, 0.085, 0.84, 7.7], "900 K": [0.007, 0.07, 0.69, 6.3]}, "c": {"300 K": [0.0071, 0.071, 0.7, 6.4], "600 K": [0.0058, 0.058, 0.58, 5.4], "900 K": [0.0049, 0.049, 0.49, 4.5]}}, "fermi_level_above_the_conduction_band_bottom_eV": {"300 K": [-0.17, -0.11, -0.04, 0.03], "600 K": [-0.37, -0.25, -0.13, 0.01], "900 K": [-0.59, -0.41, -0.23, -0.03]}, "conductivity_mass_in_electron_masses": {"300 K": [3.0, 3.0, 3.0, 3.3], "600 K": [3.7, 3.7, 3.7, 4.1], "900 K": [4.5, 4.5, 4.5, 4.9]}, "seebeck_mass_in_electron_masses": {"300 K": [5.8, 5.8, 5.7, 4.6], "600 K": [3.9, 3.9, 3.8, 3.2], "900 K": [3.0, 3.0, 3.0, 2.6]}, "highest_power_factor_over_relaxation_time_1e10_W_per_m_K2_s": {"300 K": 15, "600 K": 18, "900 K": 18}, "doping_at_that_power_factor_per_cm3": {"300 K": 5e+20, "600 K": 7e+20, "900 K": 8e+20}, "seebeck_coefficient_at_that_power_factor_microvolt_per_K": {"300 K": -187, "600 K": -191, "900 K": -194}, "gap_of_these_bands_eV": 3.76}, "ground_state": {"method": "r²SCAN", "program": "dft", "energy_above_hull_meV_per_atom": 0, "magnetic_order": "none"}, "notes_on_the_results": {"notes": ["The bands are r²SCAN's, corrected by a fit to HSE06's own levels at 34 k-points. Near the edges the fit misses a point that is left out of it by about 4 meV, on average.", "The bands have a gap of 3.76 eV, against a gap of 3.06 eV in r²SCAN with spin–orbit coupling.", "Within 0.3 eV of their bottom, the conduction bands have minima at Γ (one valley, shared by 2 bands) and at a point near k = (0.27, 0.02, 0.25) (6 valleys, 0.23 eV higher). Here k is in the reciprocal axes of the conventional cell. Valleys with a barrier of under 15 meV between them count as one."]}, "run_times": {"this_property": ["r²SCAN+SOC single point with band energies, 5 runs (24 atoms, 3×3×3 k-mesh): from 15 s (bands at 4 k-points) to 95 s (bands at 76 k-points) on 16 vCPUs (AMD EPYC), summing to 2.8 min.", "Gaussian-process model of a hybrid's correction to the bands, 3 runs: 1 to 2 s each on 4 vCPUs (AMD EPYC), summing to 5 s.", "HSE06+SOC single point with band energies, 2 runs (24 atoms, 2×2×2 k-mesh, light settings): 2.3 min (bands at 12 k-points) and 4.0 min (bands at 18 k-points) on 32 vCPUs.", "BoltzTraP2, band interpolation and Boltzmann transport (24 atoms, 17 bands, 87 irreducible k-points): 4 s on 4 vCPUs (AMD EPYC).", "BoltzTraP2, band interpolation and search for valleys (24 atoms, 17 bands, 87 irreducible k-points): 2 s on 4 vCPUs (AMD EPYC).", "Together these used 4.1 vCPU-hours."]}}